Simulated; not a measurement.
{"formula": "ZnScInF6", "space_group": "P312", "property": "lattice thermal conductivity", "of": {"temperature_K": 300}, "method": {"name": "the phonons' Boltzmann equation with three-phonon, four-phonon and isotope scattering, and wave-like tunnelling between branches, on forces from r²SCAN", "program": "The DFT code, phono3py 4.13 and FourPhonon 1.3, with our own scripts for the force constants", "known_error": "In our tests near 300 K, some in PBEsol, crystals that were too anharmonic for this method or had imaginary modes came out at 0.3 to 4 times the measured value."}, "notes": ["The crystal is taken as perfectly ordered, and any mixing of its elements on one kind of site, as in a solid solution, would usually lower the conductivity, and greatly if their masses differ widely.", "Wavevectors q are in the reciprocal axes of the conventional cell.", "The remaining notes are on the crystal's structure and ground state.", "The gap of a halide in r²SCAN is typically 25 to 35% too narrow, by our tests."], "caution": "Some of these results are doubtful; see the notes after them.", "values": {"conductivity_W_per_m_K": null}, "structure": {"cell": {"a": 5.464, "c": 5.86}, "sites": [["Zn", "1a", 0, 0, 0], ["Sc", "1c", "1/3", "2/3", 0], ["In", "1f", "2/3", "1/3", 0.5], ["F", "6l", 0.0497, 0.3352, 0.811]], "relaxed_in": "r²SCAN", "starting_structure": "a calculated one from the Alexandria database"}, "ground_state": {"method": "r²SCAN", "program": "dft", "energy_above_hull_meV_per_atom": 67, "magnetic_order": "none"}, "notes_on_the_results": {"notes": ["The conductivity isn't settled, since at 300 K the calculated widths of its phonons are on average 11.9% of their frequencies, and we trust this perturbation theory only up to 8%. Without four-phonon scattering, whose calculated rates are unsure once they are so high, the mean width would be 6.0%. The fitted force constants give no imaginary phonon.", "The solution itself came to 0.83 W/(m K), as a mean over directions. That and the figures below may be far off, and count as no values. In our tests, crystals that were too anharmonic mostly came out at 0.4 to 0.9 times their measured conductivities, but CuI at 4 times. The force constants were fitted to the forces in 158 randomly displaced supercells, with Born charges found by perturbation theory with r²SCAN.", "By direction, the solution came to 1.04 W/(m K) in the plane of a and b, and 0.42 along c.", "The heat capacity is 2.16 MJ/(m³ K). In displacements as large as classical thermal motion's, the cubic forces are 22% of the harmonic ones. The strongest bonds set that figure, which says little of a loosely held atom. Over all the modes, most of which carry little heat, the phonons' widths are on average 11.9% of their frequencies, and would be 6.0% without four-phonon scattering. Four-phonon collisions make 36% of the scattering of those that carry the heat.", "Half of the heat is carried by phonons below 111 cm⁻¹, and nine tenths below 358, in a spectrum that reaches 536. Half is carried by free paths of over 0.99 nm, in modes that hold 7.5% of the heat capacity. Half is carried by phonons that are faster than 1.7 km/s, and half by those that live longer than 0.54 ps. These medians follow whichever modes still carry the heat, so more scattering can raise them. Those figures are of the mean over directions. In the worst one, half of the heat is carried by modes that hold 2.1% of the heat capacity, and the carriers' velocities have a median component that way of 1.0 km/s, and their lifetimes a median of 0.69 ps. In the best, those are 4.1%, 1.4 km/s and 0.54 ps.", "By frequency, in steps of 50 cm⁻¹ from zero, the shares of the heat are 31, 16, 15, 19, 4, 2, 2, 3 and 3%, with 5% above 450. By branch, counted from the lowest at each wavevector, the first 6 carry 9, 13, 8, 2, 5 and 7%, and the other 21 together 55%.", "These are the 8 modes with the largest shares of the heat on this mesh of 1,089 wavevectors, each with its number of equivalent wavevectors, its frequency, speed and lifetime, and their joint share: branch 3 at q = (1/11, 0, 0), ×6, 28 cm⁻¹, 4.1 km/s, 3.8 ps, 4.1%; branch 3 at q = (1/11, 0, 1/9), ×12, 31 cm⁻¹, 3.3 km/s, 2.0 ps, 2.4%; branch 2 at q = (1/11, 0, 0), ×6, 13 cm⁻¹, 2.0 km/s, 8.8 ps, 2.1%; branch 2 at q = (1/11, 0, 1/9), ×12, 15 cm⁻¹, 1.9 km/s, 5.1 ps, 2.1%; branch 1 at q = (1/11, 0, 1/9), ×12, 14 cm⁻¹, 1.5 km/s, 5.5 ps, 1.4%; branch 2 at q = (1/11, 1/11, 0), ×6, 21 cm⁻¹, 1.9 km/s, 6.4 ps, 1.1%; branch 2 at q = (2/11, 0, 1/9), ×12, 26 cm⁻¹, 1.7 km/s, 3.0 ps, 0.8%; branch 2 at q = (2/11, −1/11, 1/9), ×6, 20 cm⁻¹, 1.6 km/s, 6.0 ps, 0.7%. The modes nearest Γ also stand for the longer waves that the mesh misses, so their shares, and those of the lowest frequencies, depend on the mesh. The four-phonon rates are sampled at random, so the lifetime and share of a mode that is scattered mostly that way can be far off.", "It would be 39% higher without four-phonon scattering, the same with one isotope of each element, and the same by relaxation times. Tunnelling between modes gives 50% of it, or 0.41 W/(m K), which is left out of the shares of the heat above. Our own correction for the longest sound waves, which phono3py's mesh samples poorly, gives 3% of the conductivity. In grains of 100 nm, whose walls scatter every phonon, it is 0.82 W/(m K), or 99% as much. That includes 0.41 W/(m K) of tunnelling, which was calculated again with the walls' scattering added to the modes' widths. Of the heat in those grains, tunnelling aside, half is carried below 113 cm⁻¹ and nine tenths below 361, and the lowest three branches carry 29%. With tunnelling, the conductivity within such a grain is 1.02 W/(m K) along a, 1.02 along b and 0.41 along c. Tunnelling isn't calculated again for the mean values without four-phonon scattering and with one isotope of each element, but is held at 0.41 W/(m K).", "By the fitted force constants, the lowest optical mode at Γ is 50 cm⁻¹, moving the atoms mostly perpendicular to c, with 66% of its kinetic energy on In and 21% on F; and the lowest mode of the waves that double the cell, at M, is 26 cm⁻¹, with 74% of its kinetic energy on In and 21% on F. Under 40 cm⁻¹ the fit can be off by tens of cm⁻¹, and can hide a weak instability. A mode can be low because its atoms are heavy, so these shares needn't show which atom is held most loosely.", "At 300 K its phonons are strongly damped. Heat then also shifts their frequencies, which is left out, and can change the value by a third or more.", "A separate calculation of its harmonic spectrum, by frozen waves, found no imaginary mode at its own wavevectors."]}, "run_times": {"this_property": ["Drawing of randomly displaced supercells: 1 s on 4 vCPUs (AMD EPYC).", "r²SCAN single point, 36 runs (45 atoms): from 5 s (2×2×2 k-mesh) to 14 s (12 k-points) on 16 vCPUs, summing to 4.9 min.", "r²SCAN single point, 126 runs: from 8 s (27 atoms, 2×2×2 k-mesh) to 23 s (36 atoms, 12 k-points) on 4 vCPUs (AMD EPYC), summing to 31 min.", "r²SCAN DFPT permittivity and Born charges with their ground state (9 atoms, 81 k-points, further k-points of its own for the field's response): 17 s on 4 vCPUs (AMD EPYC).", "phono3py and FourPhonon, phonon Boltzmann transport with three-phonon scattering and randomly sampled four-phonon processes, after a fit of force constants to given forces (9 atoms, 1,089 three-phonon q-points): 5.7 min on 16 vCPUs (AMD EPYC).", "Together these used 4.9 vCPU-hours."]}}